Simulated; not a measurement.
{"formula": "Sn2(PO4)Cl", "space_group": "Ama2", "property": "electronic permittivity and Born charges", "method": {"name": "HSE06 perturbation theory, with the ions held, on the structure from r²SCAN", "program": "dft", "known_error": "In our tests of HSE06 on 19 crystals without moments, the electronic permittivity was typically 2% from the measured one, and at worst 35% too low."}, "notes": ["The indices and the reflectance, at normal incidence, hold well below the gap and above the vibrations, and the polarisability is by Clausius and Mossotti's relation. A single permittivity is a mean over directions, and the single index and the reflectance follow from the mean electronic permittivity. The principal indices are listed lowest first, and the birefringence is their spread.", "Tensors have x along a and y in the plane of a and b, and a Born tensor is that of the atom at its site's listed position, with a row for each direction of the field. An element's sites are numbered in the structure's order.", "The structure's stability wasn't tested in HSE06.", "The values leave out spin–orbit coupling.", "The remaining notes are on the crystal's structure and ground state.", "The gap in r²SCAN is typically 20 to 30% too narrow, by our tests."], "caution": "Some of these results are doubtful; see the notes after them.", "structure": {"cell": {"a": 13.34, "b": 8.904, "c": 4.81}, "sites": [["Sn", "8c", 0.111, 0.1964, 0], ["P", "4b", 0.25, 0.3658, 0.4838], ["O", "4b", 0.25, 0.0404, 0.977], ["O", "4b", 0.25, 0.3133, 0.1748], ["O", "8c", 0.1546, 0.3076, 0.6228], ["Cl", "4a", 0, 0, 0.5882]], "relaxed_in": "r²SCAN", "starting_structure": "a calculated one from the Materials Project"}, "values": {"electronic_permittivity": 3.95, "refractive_index": 1.99, "principal_refractive_indices": [1.957, 1.958, 2.045], "birefringence": 0.088, "reflectance_below_the_gap": 0.109, "electronic_polarisability_Å3_per_formula_unit": 16.9, "electronic_permittivity_tensor": [[3.83, 0, 0], [0, 4.18, 0], [0, 0, 3.83]], "born_charges_e": [{"site": "Sn", "mean": 3.34, "tensor": [[3.73, 0.14, 0.04], [-0.01, 3.2, 0.1], [0.31, 0.13, 3.09]]}, {"site": "P", "mean": 4.19, "tensor": [[3.57, 0, 0], [0, 4.82, 0.41], [0, -0.03, 4.19]]}, {"site": "O1", "mean": -2.39, "tensor": [[-2.61, 0, 0], [0, -3.7, -0.14], [0, 0.03, -0.87]]}, {"site": "O2", "mean": -2.37, "tensor": [[-2.71, 0, 0], [0, -1.62, -0.98], [0, -1.01, -2.78]]}, {"site": "O3", "mean": -2.12, "tensor": [[-2.19, -0.72, 0.93], [-0.66, -1.63, 0.66], [0.92, 0.77, -2.54]]}, {"site": "Cl", "mean": -1.87, "tensor": [[-1.32, 0.12, 0], [-0.07, -2.63, 0], [0, 0, -1.66]]}]}, "ground_state": {"method": "r²SCAN", "program": "dft", "energy_above_hull_meV_per_atom": 0, "magnetic_order": "none"}, "notes_on_the_results": {"notes": ["Those differ slightly, which adds to the error of any difference between the runs, and can by itself fail a check.", "The field's k-mesh was a little too coarse. So HSE06's response is corrected by two thirds of the change that r²SCAN shows from that mesh to a converged one, since HSE06's electronic permittivity changed by about that share in our tests. Uncorrected, the mean electronic permittivity is 3.90."]}, "run_times": {"this_property": ["HSE06 single point (16 atoms, 12 k-points): 12 s on 16 vCPUs (AMD EPYC).", "HSE06 DFPT permittivity and Born charges with their ground state (16 atoms, 12 k-points): 8.6 min on 16 vCPUs (AMD EPYC).", "r²SCAN DFPT permittivity and Born charges with their ground state (16 atoms, 12 k-points): 1.8 min on 4 vCPUs (AMD EPYC).", "r²SCAN DFPT permittivity and Born charges with their ground state (16 atoms, 30 k-points, further k-points of its own for the field's response): 21 s on 16 vCPUs (AMD EPYC).", "Together these used 2.6 vCPU-hours."]}}